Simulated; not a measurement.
{"formula": "Mg9V10O24", "space_group": "P-1", "property": "relaxed structure and formation energy", "method": {"name": "r²SCAN+U (U = 1 eV on V)", "program": "dft", "known_error": "On oxides and halides with a U in our tests, it missed measured formation enthalpies by 0.03 eV per atom and volumes by 1% on average. Its competing phases and elements may have used one too. Put on one zero, their energies agreed within 0.13 meV per atom in nine of ten, but about one magnetic run in fifty ended in another state."}, "notes": ["A learned potential took the relaxation's first steps, and DFT finished it. No distortion of lower symmetry was looked for, except any that an order of spins or orbitals brings, so the crystal may be unstable against one.", "The hull is built from a list of measured and predicted phases of these elements, in the same method. Most of those were relaxed by a learned potential and then loosely by DFT, which in a few left the potential's cell as it was.", "The energies of the metals with a U, and of O₂, F₂ and Cl₂, each have a shift that is fitted to measured formation enthalpies.", "A label such as Mg1 counts that element's sites, in the structure's order.", "The formation energy is relative to hcp Mg, V's fitted energy and O₂'s fitted energy.", "In our tests on oxides, the gap in r²SCAN with a U missed measured ones by 0.5 eV on average, and was about as often too wide as too narrow.", "r²SCAN+U can choose the wrong magnetic order, or give one to a crystal that really has none.", "With a U, an order of the d orbitals can distort a crystal far more than it really does."], "caution": "Some of these results are doubtful; see the notes after them.", "structure": {"cell": {"a": 5.892, "b": 5.907, "c": 15.024, "alpha": 89.11, "beta": 89.5, "gamma": 60.28}, "sites": [["Mg", "1a", 0, 0, 0], ["Mg", "1c", 0, 0.5, 0], ["Mg", "1d", 0.5, 0, 0], ["Mg", "2i", 0.1678, 0.6664, 0.5418], ["Mg", "2i", 0.1722, 0.6604, 0.7995], ["Mg", "2i", 0.4927, 0.0019, 0.8464], ["V", "1e", 0.5, 0.5, 0], ["V", "1f", 0.5, 0, 0.5], ["V", "2i", 0.1607, 0.6729, 0.1647], ["V", "2i", 0.1672, 0.1667, 0.6627], ["V", "2i", 0.3234, 0.835, 0.3376], ["V", "2i", 0.3262, 0.3466, 0.3373], ["O", "2i", 0.0019, 0.4702, 0.7473], ["O", "2i", 0.0085, 0.9808, 0.2569], ["O", "2i", 0.1604, 0.1708, 0.9158], ["O", "2i", 0.1714, 0.6626, 0.4107], ["O", "2i", 0.1777, 0.6641, 0.9301], ["O", "2i", 0.1929, 0.1593, 0.4179], ["O", "2i", 0.3342, 0.8313, 0.0842], ["O", "2i", 0.3382, 0.3307, 0.0798], ["O", "2i", 0.3394, 0.8537, 0.5844], ["O", "2i", 0.3498, 0.3097, 0.5879], ["O", "2i", 0.4641, 0.5144, 0.252], ["O", "2i", 0.4829, 0.0134, 0.2747]], "relaxed_in": "r²SCAN+U (U = 1 eV on V)", "before_relaxation": {"source": "a calculated one from the Materials Project", "space_group": "C2/m", "cell": {"a": 10.399, "b": 5.989, "c": 15.303, "beta": 90.56}, "sites": [["Mg", "2a", 0, 0, 0], ["Mg", "4e", 0.25, 0.25, 0], ["Mg", "4i", 0.0047, 0, 0.1527], ["Mg", "4i", 0.3333, 0, 0.5423], ["Mg", "4i", 0.3344, 0, 0.7998], ["V", "2b", 0, 0.5, 0], ["V", "2c", 0, 0, 0.5], ["V", "4i", 0.1687, 0, 0.3375], ["V", "4i", 0.3316, 0, 0.1648], ["V", "8j", 0.0856, 0.2537, 0.6631], ["O", "4i", 0.001, 0, 0.7259], ["O", "4i", 0.1545, 0, 0.5843], ["O", "4i", 0.1702, 0, 0.0841], ["O", "4i", 0.3332, 0, 0.4085], ["O", "4i", 0.3381, 0, 0.9304], ["O", "4i", 0.4853, 0, 0.2528], ["O", "8j", 0.0762, 0.23, 0.4163], ["O", "8j", 0.0807, 0.2502, 0.9188], ["O", "8j", 0.2438, 0.2702, 0.7466]]}}, "values": {"formation_energy_eV_per_atom": -2.678, "energy_above_hull_meV_per_atom": 87, "band_gap_eV": 0.72, "gap_is_direct": true, "least_direct_gap_eV": 0.72, "density_g_per_cm3": 4.07, "volume_Å3_per_atom": 10.56, "magnetic_order": "ferrimagnetic", "kind_of_order_is_decided_in_this_method": true, "net_moment_μB_per_formula_unit": 0.0, "dimensions_of_bonding": 3, "is_polar": false, "nearest_neighbours_Å": {"Mg–O": 1.83, "V–O": 1.96}, "neighbours": {"Mg1 and Mg2": "6 O at 2.02 to 2.13 Å [MgO₆ octahedron, angles 86 to 94°]", "Mg3": "6 O (2 at 2.09, 2 at 2.11 and 2 at 2.15 Å) [MgO₆ octahedron]", "Mg4 and Mg6": "4 O at 1.83 to 2.04 Å [MgO₄ tetrahedron, uneven bonds, angles 94 to 125°]", "Mg5": "4 O (1 at 1.96, 2 at 2.01 and 1 at 2.02 Å) [MgO₄ tetrahedron, angles 105 to 115°]", "V1, V2, V5 and V6": "6 O at 1.96 to 2.13 Å [VO₆ octahedron, angles 81 to 98°]", "V3": "6 O at 2.03 to 2.18 Å [VO₆ octahedron, angles 81 to 96°]", "V4": "6 O at 2.00 to 2.05 Å [VO₆ octahedron, angles 82 to 96°]", "O1, O2, O4, O6, O9, O10 and O12": "1 Mg at 1.83 to 2.02 Å and 3 V at 1.96 to 2.11 Å", "O3": "4 Mg at 1.99 to 2.15 Å and 1 V at 2.04 Å", "O5": "1 V at 1.96 Å and 3 Mg (1 at 1.96, 1 at 2.02 and 1 at 2.03 Å)", "O7 and O8": "3 Mg at 2.02 to 2.13 Å and 2 V at 2.06 to 2.18 Å", "O11": "3 V (1 at 2.01, 1 at 2.03 and 1 at 2.10 Å) and 1 Mg at 2.01 Å"}, "shortest_distances_of_other_pairs_Å": {"Mg–Mg": 2.31, "V–V": 2.88, "Mg–V": 2.95}, "lowest_mixture_of_other_formulas": [{"formula": "MgV2O4", "space_group": "I4_1/a", "share_of_atoms": 0.814, "formation_energy_eV_per_atom": -2.7, "structure_is_from": "the Materials Project"}, {"formula": "MgO", "space_group": "Fm-3m", "share_of_atoms": 0.186, "formation_energy_eV_per_atom": -3.047, "structure_is_from": "the Materials Project"}], "energy_above_that_mixture_meV_per_atom": 87}, "notes_on_the_results": {"notes": ["The crystal's relaxation began in space group C2/m with 43 atoms in the primitive cell, and didn't keep that symmetry.", "Through its 4 to 6 O, each Mg shares faces with 0 to 2 Mg, edges with 0 to 4 Mg and 0 to 4 V, and corners with 0 to 6 Mg (Mg–O–Mg 119 to 131°) and 0 to 12 V. Through its 6 O, V1 shares edges with 6 Mg and 2 V, and corners with 6 Mg. Through their 6 O, V2 and V4 to V6 each share edges with 6 V, and corners with 6 Mg. Through its 6 O, V3 shares edges with 2 Mg and 4 V, and corners with 9 Mg.", "No other structure of this formula was found to lie lower.", "Against the structure on which the magnetic orders were first compared, the lowest one's relaxation strains the crystal by up to 1.2% and shifts atoms by up to 0.08 Å.", "Occupations of the d shells' natural orbitals, out of 1 for each spin, with U = 1 eV on V: V1, majority 0.99, 0.98, 0.29, 0.21, 0.15 and minority 0.24, 0.19, 0.12, 0.09, 0.08; V2, majority 0.99, 0.95, 0.28, 0.22, 0.15 and minority 0.23, 0.21, 0.11, 0.08, 0.07; V4, majority 0.98, 0.96, 0.28, 0.23, 0.14 and minority 0.23, 0.21, 0.11, 0.09, 0.08; V3, majority 0.99, 0.98, 0.27, 0.21, 0.14 and minority 0.22, 0.19, 0.10, 0.08, 0.07. Other sites are left out.", "The electrons with a U may settle in several states, and this is the lowest that a search found in this cell. The orbitals with a U have less symmetry than the starting structure, and the atoms were free to follow.", "The band gap is direct, at the zone-boundary point k = (0, 0.5, 0). Both edges of the gap belong to the spin of the positive moments. The valence bands are as high at the zone-boundary point k = (0, 0.5, 0.5), to within 0.01 eV. The conduction bands are as low at a point near k = (0.01, 0.37, −0.45), to within 0.01 eV. Here k is in the reciprocal axes of the conventional cell."]}, "run_times": {"relaxation_and_ground_state": ["The learned potential PET-OMat, first guess at the structure, which DFT may not use (43 atoms): 18 s on 4 vCPUs (AMD EPYC).", "r²SCAN+U single point, 3 runs (43 atoms, spin-polarised): from 60 s (16 k-points, light settings) to 98 s (24 k-points) on 4 vCPUs (Intel Xeon 6975P-C), summing to 4.0 min.", "r²SCAN+U single point, 4 runs (spin-polarised): from 4 s (43 atoms, 24 k-points) to 10 s (86 atoms, 56 k-points) on one H100 GPU, summing to 27 s.", "r²SCAN+U single point, 76 runs (light settings): from 9 s (43 atoms, 16 k-points, spin-polarised) to 2.1 min (86 atoms, 25 k-points, spin-polarised) on 16 vCPUs, summing to 96 min.", "r²SCAN+U search for the lowest filling of the orbitals, 3 runs (43 atoms, 9 k-points, spin-polarised, light settings): 70 s to 58 min each on 4 vCPUs (Intel Xeon 6975P-C), summing to 73 min.", "r²SCAN+U relaxation, 5 runs (spin-polarised): from 5 s (43 atoms, 50 k-points, 4 steps) to 9 s (86 atoms, 30 k-points, 6 steps) on one H100 GPU, summing to 37 s.", "r²SCAN+U relaxation, 3 runs (43 atoms, spin-polarised): from 98 s (112 k-points, 2 steps) to 3.8 min (50 k-points, 10 steps) on 16 vCPUs, summing to 7.2 min.", "r²SCAN+U single point with band energies (43 atoms, 112 k-points, bands at 187 k-points, spin-polarised): 7 s on one H100 GPU.", "r²SCAN+U single point with band energies, 2 runs (43 atoms, 112 k-points, spin-polarised): 79 s (bands at 15 k-points) and 2.7 min (bands at 44 k-points) on 16 vCPUs.", "Together these used 34 vCPU-hours and 71 s of an H100."]}}